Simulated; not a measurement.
{"formula": "V4AuC2Sb", "space_group": "P-6m2", "property": "magnetocrystalline anisotropy and orbital moments", "method": {"name": "r²SCAN with spin–orbit coupling, in the projected form, by second variation, summed by tetrahedra", "program": "dft", "known_error": "On 20 ferromagnetic metals in our tests, given their measured structures and orders, it had the measured easy direction for 16 and the anisotropy constant within a factor of two for 10, but another order can reverse its sign. r²SCAN has no unique form for spins that can tilt. On 60 random magnets with small cells, in the DFT code but with smearing, older PAW data and coarser k-meshes, the spin–orbit part in its multicollinear form, which we trust less, differed from the projected form's by a median of 21%, and had the other sign for 6. In the projected form, second variation came within 10% of self-consistent runs for 56 of the 58 of those that had both."}, "notes": ["With so heavy an element, second variation can be a third off a self-consistent result.", "The anisotropy is for 0 K, and includes the dipolar energy. We haven't tested the orbital moments against measurements.", "An element's sites are numbered as they come in the structure."], "caution": "The crystal's structure or ground state is in some doubt; see the notes after the results.", "values": {"anisotropy_constant_MJ_per_m3": 0.15, "anisotropy_energy_meV_per_magnetic_atom": 0.048, "easy_axis": "c", "direction_is_clear_of_the_k_point_error": true, "spin_magnetisation_T": 0.06, "orbital_moments_μB": {"spins along c": {"V1": -0.004, "V2": 0.0, "Au": 0.003}, "spins along a": {"V1": -0.001, "V2": -0.006, "Au": 0.004}}}, "structure": {"cell": {"a": 3.077, "c": 12.682}, "sites": [["V", "2g", 0, 0, 0.3289], ["V", "2h", "1/3", "2/3", 0.1714], ["Au", "1a", 0, 0, 0], ["C", "2i", "2/3", "1/3", 0.2491], ["Sb", "1d", "1/3", "2/3", 0.5]], "relaxed_in": "r²SCAN", "starting_structure": "a calculated one from the Open Quantum Materials Database"}, "ground_state": {"method": "r²SCAN", "program": "dft", "energy_above_hull_meV_per_atom": 111, "magnetic_order": "ferromagnetic", "kind_of_order_is_decided_in_this_method": false}, "notes_on_the_results": {"notes": ["Spin–orbit coupling is added to the collinear state by second variation. In r²SCAN the spin moments within atomic spheres are V1 0.35, V2 −0.16 μB.", "The easy axis is c. Spins at right angles to it, along a, cost 0.048 meV per magnetic atom more, so K = 0.147 MJ/m³, to within about 0.053 from the k-points and how they are summed.", "In meV per magnetic atom, the energy along a less that along c is made of +0.052 from spin–orbit coupling in second variation with smearing, −0.002 from removing the smearing and −0.003 from the dipolar fields between the atoms (without a sample's shape). Half the change in each element's spin–orbit energy is V +0.001, Au +0.048, C +0.000, Sb +0.020. That splits what two elements cause together equally between them, and would add up to the first part if second order were exact.", "Orbital moments are means over a site's atoms, projected on orthogonalised (Löwdin) atomic orbitals, in second variation, and positive where parallel to the atom's spin.", "The anisotropy field 2|K|/M would be 6.7 T and the hardness 7.82, but no field, magnetic hardness or energy product is given as a value where μ₀M is under 0.2 T.", "The dipolar part is summed over the spin density of the run without spin–orbit coupling. It leaves out each atom's field on itself, taking an atom to be all the points that lie nearest to it. With touching spheres as the atoms, it would be −0.002 meV per magnetic atom, in place of −0.003.", "In its projected form, r²SCAN sees the spin density only along the direction that is being tested, so a tilt of the spins away from that direction has no exchange field.", "The finest k-mesh has 11,664 points. The directions' energies are summed on it by tetrahedra, which have no smearing but converge more slowly with the k-mesh. The density, the spin and orbital moments and the elements' shares have a Gaussian smearing of 0.1 eV. The PAW data and the cutoff, of 462 eV, are the defaults of the DFT code.", "The remaining notes are on the crystal's structure and ground state.", "The magnetic order is undecided, since the lowest states are too close to rank with confidence. DFT often gives a metal weak moments that the real one lacks, so this one's may not be real."]}, "run_times": {"this_property": ["r²SCAN single point (8 atoms, 432 k-points, spin-polarised): 15 s on 4 vCPUs (Intel Xeon).", "NumPy and SciPy, dipolar sum over the spin density: 3 s on 4 vCPUs (Intel Xeon).", "r²SCAN single point with force-theorem magnetic anisotropy, continued from the converged state, 2 runs (8 atoms, 432 k-points, spin-polarised): 1.8 min (3,456-point k-mesh for the non-self-consistent bands) and 3.2 min (11,664-point k-mesh for the non-self-consistent bands) on 4 vCPUs (Intel Xeon).", "Together these used 21 vCPU-minutes."]}}